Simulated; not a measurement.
{"formula": "Zn8TeSe7", "space_group": "F-43m", "property": "second-order optical susceptibility", "method": {"name": "r²SCAN perturbation theory to third order, for the electrons at low frequency with the ions held", "program": "The DFT code, with our own scripts for the figures over directions", "known_error": "In our tests on 17 crystals with gaps over 1.5 eV in r²SCAN, a main entry was typically 15% from the one measured with infrared light and at worst 3 times it, in NaNO₂, and small entries were far rougher."}, "notes": ["The response has local fields but no excitons, and keeps r²SCAN's own gap, which is about 1.6 eV on its k-mesh, though a mesh can miss the band edges.", "d is half of χ⁽²⁾, in Voigt's notation with x, y and z along a, b and c. Symmetry, and Kleinman's at low frequency, gives the entries that aren't listed, and all change sign in the inverted crystal.", "A powder's d is Kurtz and Perry's root mean square over orientations, which ignores phase matching. The largest d is a size, without its sign.", "A direction in square brackets is a lattice vector's.", "The values leave out spin–orbit coupling.", "The remaining notes are on the crystal's structure and ground state.", "The gap in r²SCAN is typically 20 to 30% too narrow, by our tests.", "With spin–orbit coupling a gap in r²SCAN is usually too narrow, so it needn't be nearer the real one than the gap without."], "structure": {"cell": {"a": 11.449}, "sites": [["Zn", "16e", 0.1299, 0.1299, 0.1299], ["Zn", "16e", 0.6247, 0.6247, 0.6247], ["Te", "4a", 0, 0, 0], ["Se", "4b", 0.5, 0.5, 0.5], ["Se", "24g", 0.5005, 0.25, 0.25]], "relaxed_in": "r²SCAN", "starting_structure": "an ordered model of a disordered alloy, made by putting other elements into a structure from the Materials Project or the Crystallography Open Database and relaxing it with the learned potential PET-OMat"}, "values": {"powder_d_pm_per_V": 22.3, "largest_d_with_pump_and_harmonic_polarised_alike_pm_per_V": 30.4, "light_polarised_for_that_d": "along [111]", "d_pm_per_V": {"d14": -26.3}, "refractive_index": 2.574, "miller_ratio_pm_per_V": 0.125}, "ground_state": {"method": "r²SCAN", "program": "dft", "energy_above_hull_meV_per_atom": 13, "magnetic_order": "none"}, "notes_on_the_results": {"notes": ["Miller's ratio is the powder's d over the cube of the mean linear susceptibility. The run bounds its own numerical error at 0.02 pm/V in an entry of d."]}, "run_times": {"this_property": ["r²SCAN DFPT Raman tensors and χ⁽²⁾ with their ground state (16 atoms, 3×3×3 k-mesh, 5×5×5 k-mesh for the density and further k-points of its own for the field's response): 8.4 min on 16 vCPUs (AMD EPYC)."]}}